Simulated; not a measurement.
{"material": "Ag on InAs(001)", "family": "semiconductors under one contact", "design": {"semiconductor": "InAs", "face": "(001)", "contact": "Ag"}, "name": "Ag on InAs(001)", "semiconductor": "InAs", "semiconductor_face": "(001)", "contact": "Ag", "contact_structure": "fcc", "contact_space_group": "Fm-3m", "spin": "none, so any magnetic order is left out", "terminating_element": null, "segregated_element": null, "method": "Periodic cells of alternating semiconductor and contact, each with two interfaces and its own orientation of the contact, which takes the strain. The learned potential PET-MAD chose each cell's endings and arrangement. Our DFT code then relaxed all but the semiconductor's middle in r²SCAN (PAW, 480 eV). A barrier joins r²SCAN's Fermi level to the bulk's HSE06 band edges through the electrostatic potential in that middle, with spin–orbit coupling in the valence edge. It and the interface energy are means of the cell's two interfaces. The interface energy is against the bulk semiconductor and the strained contact, whose strain energy is the learned potential's, at the chemical potentials given, which are in the middle of any range that is left free, and against the pure element for any added atoms. That with no reservoir has each cell at the potentials that favour it least, of those that the two crystals allow. A relaxation has settled once its forces are under 0.12 eV/Å and the next step promises under 0.03 eV, or once they are under 0.35 eV/Å and two steps have gained under 0.03 eV.", "check_against_measurements": {"summary": "The calculated electron barriers were compared with 84 published values, for cleanly laid metals and a few silicides on 16 semiconductors, and their difference between two semiconductors under one contact was 0.42 eV off (root mean square), or 0.38 eV without two partly finished cases. Diamond, SiC, GaN and ZnO were then set aside, as their barriers had been 0.6 to 1.2 eV off in separate checks of changing the contact, and on the other eleven it was 0.30 eV off, against 0.58 eV for predicting none, with barriers that were 0.16 eV too low on average, and nearly 0.4 eV on ZnS, ZnTe and CdTe. The difference between two contacts on one III–V crystal was worse than predicting none, and so was that between two nitrides or other such compounds on Si or Ge. On Ge, counting a later comparison, six of the seven contacts that were calculated under 0.35 eV measure 0.49 to 0.60. The ordered alloys, InAs, GaSb, AlSb, AlP, BP, BAs, BeTe, CdSe, the polar faces of CdS, compound contacts on any of these but Si and Ge, hole barriers, interface energies and the effect of changing the face are unchecked.", "properties": {"electron barrier": {"bar": "missed, with an error in a change of 0.42 eV, against a bar of 0.40 and 1.50 for predicting no change, once two partly finished cases are counted", "least_change_taken_as_resolved": "0.45 eV"}}, "failed": {"a barrier's change between two contacts on one III–V crystal": "an error in a change of 0.22 eV, against a bar of 0.40 and 0.17 for predicting no change", "a barrier's change between two nitrides or other such compounds on Si or Ge": "an error in a change of 0.36 eV, against a bar of 0.40 and 0.26 for predicting no change"}}, "notes": ["arsenic's chemical potential is against its layers as r²SCAN relaxed them, which lie much further apart than in grey arsenic", "every interface is clean and at 0 K; the search lets the outer 3 to 4 Å of each crystal mix, which for a reactive metal can take up most or all of the contact, as that may be only 11 Å thick", "the search is short and can miss the lowest arrangement, and the barriers have no image lowering or band bending", "the k-mesh is shifted to leave out the zone's centre, so states at a band's very edge aren't sampled; a negative barrier means that the Fermi level lies in the band, and its size is rough", "VASP supplied the band edges' small steps from the k-mesh to the true extrema, and the spin–orbit shift"], "caution": "Some of these results are doubtful; see the notes after them.", "electron_barrier_eV": -0.36, "hole_barrier_eV": 0.61, "hse06_band_gap_eV": 0.25, "interface_energy_J_per_m2": 0.72, "interface_energy_with_no_reservoir_J_per_m2": 0.8, "values_are": "means over the cells", "cells_without_a_result": 0, "barrier_standard_error_eV": 0.07, "barrier_standard_error_is": "from the 0.14 eV by which such a contact's cells usually scatter", "chemical_potentials_against_the_elements_eV": {"In": -0.39, "As": -0.39, "Ag": 0.0}, "cells": [{"contact_face": "(110)", "contact_strains_percent": [5.2, -0.8], "area_angstrom2": 74.6, "formula": "Ag54As32In32", "electron_barrier_eV": -0.26, "hole_barrier_eV": 0.51, "interface_energy_J_per_m2": 0.67, "k_mesh": [4, 4, 1], "largest_force_eV_per_angstrom": 0.039, "relaxation_settled": true, "thickest_mixed_layer_angstrom": 0.0, "contact_atoms": 54, "contact_atoms_over_3.6_angstrom_from_the_semiconductors": 32, "structure_from_the_learned_potential": {"lattice_angstrom": [[8.638, 0.0, 0.0], [0.0, 8.638, 0.0], [-2.155, -0.669, 37.18]], "species": ["Ag", "Ag", "Ag", "Ag", "Ag", "Ag", "Ag", "Ag", "Ag", "Ag", "Ag", "Ag", "Ag", "Ag", "Ag", "Ag", "Ag", "Ag", "In", "In", "In", "In", "As", "As", "As", "As", "In", "In", "In", "In", "As", "As", "As", "As", "In", "In", "In", "In", "As", "As", "As", "As", "In", "In", "In", "In", "As", "As", "As", "As", "In", "In", "In", "In", "As", "As", "As", "As", "In", "In", "In", "In", "As", "As", "As", "As", "In", "In", "In", "In", "As", "As", "As", "As", "In", "In", "In", "In", "As", "As", "As", "As", "Ag", "Ag", "Ag", "Ag", "Ag", "Ag", "Ag", "Ag", "Ag", "Ag", "Ag", "Ag", "Ag", "Ag", "Ag", "Ag", "Ag", "Ag", "Ag", "Ag", "Ag", "Ag", "Ag", "Ag", "Ag", "Ag", "Ag", "Ag", "Ag", "Ag", "Ag", "Ag", "Ag", "Ag", "Ag", "Ag"], "cartesian_positions_angstrom": [[4.312, 2.841, -15.944], [8.631, 2.841, -15.944], [8.63, 5.698, -15.938], [4.311, 5.699, -15.938], [8.63, 8.59, -15.808], [4.311, 8.59, -15.808], [6.472, 4.269, -14.429], [2.151, 7.16, -14.401], [2.152, 4.269, -14.429], [6.47, 1.376, -14.397], [6.47, 7.16, -14.401], [2.15, 1.375, -14.396], [4.311, 2.817, -13.156], [8.629, 2.818, -13.155], [-0.008, 5.718, -13.143], [4.311, 5.718, -13.143], [8.629, 8.587, -12.892], [4.31, 8.586, -12.892], [6.47, 6.495, -11.529], [2.151, 6.495, -11.529], [2.149, 2.116, -11.525], [6.468, 2.116, -11.525], [6.479, 4.306, -9.984], [2.16, 4.306, -9.984], [2.161, 8.624, -9.944], [6.48, 8.624, -9.943], [4.319, 4.314, -8.423], [-0.0, 4.314, -8.423], [8.638, 8.632, -8.38], [4.319, 8.632, -8.38], [4.32, 6.462, -6.883], [4.32, 2.162, -6.883], [0.001, 6.462, -6.883], [0.001, 2.163, -6.883], [6.478, 2.16, -5.344], [6.478, 6.478, -5.344], [2.16, 2.16, -5.344], [2.16, 6.478, -5.344], [6.478, 4.319, -3.818], [6.478, 0.0, -3.818], [2.16, 4.319, -3.818], [2.16, 0.0, -3.818], [0.0, 0.0, -2.29], [0.0, 4.319, -2.29], [4.319, 0.0, -2.29], [4.319, 4.319, -2.29], [0.0, 2.16, -0.764], [0.0, 6.478, -0.764], [4.319, 2.16, -0.764], [4.319, 6.478, -0.764], [2.16, 6.478, 0.764], [2.16, 2.16, 0.764], [6.478, 6.478, 0.764], [6.478, 2.16, 0.764], [2.16, 0.0, 2.29], [2.16, 4.319, 2.29], [6.478, 0.0, 2.29], [6.478, 4.319, 2.29], [4.319, 4.319, 3.818], [4.319, 0.0, 3.818], [0.0, 4.319, 3.818], [0.0, 0.0, 3.818], [4.319, 6.478, 5.344], [4.319, 2.16, 5.344], [0.0, 6.478, 5.344], [0.0, 2.16, 5.344], [6.478, 2.165, 6.863], [6.478, 6.484, 6.856], [2.158, 2.165, 6.863], [2.158, 6.484, 6.856], [2.158, 4.331, 8.403], [6.477, 8.636, 8.402], [6.477, 4.331, 8.403], [2.158, 8.636, 8.402], [4.317, 8.638, 9.919], [8.636, -0.0, 9.919], [-0.002, 4.332, 9.92], [4.317, 4.332, 9.92], [8.635, 2.166, 11.477], [4.316, 2.165, 11.477], [4.314, 6.488, 11.55], [8.633, 6.488, 11.55], [2.153, 7.908, 12.723], [6.472, 7.908, 12.724], [6.474, 5.072, 12.701], [2.155, 5.073, 12.701], [2.156, 2.172, 12.785], [6.475, 2.172, 12.786], [4.315, 0.724, 14.143], [8.633, 3.616, 14.121], [8.634, 0.724, 14.144], [4.314, 3.616, 14.121], [4.313, 6.49, 14.237], [8.632, 6.49, 14.237], [2.155, 7.948, 15.601], [6.474, 7.949, 15.601], [6.474, 5.024, 15.568], [2.156, 5.023, 15.568], [2.155, 2.164, 15.605], [6.474, 2.165, 15.606], [8.634, 3.607, 16.988], [4.315, 3.606, 16.988], [8.634, 6.489, 17.037], [4.314, 6.488, 17.037], [8.634, 0.722, 17.024], [4.315, 0.721, 17.024], [6.474, 5.046, 18.42], [2.155, 5.046, 18.42], [6.474, 7.924, 18.485], [2.155, 7.924, 18.486], [6.474, 2.161, 18.428], [2.156, 2.162, 18.427], [4.315, 6.488, 19.905], [8.634, 6.488, 19.905], [4.315, 0.716, 19.904], [8.634, 0.716, 19.904], [4.316, 3.604, 19.846], [8.634, 3.604, 19.846]]}, "structure_relaxed_in_r2scan": {"lattice_angstrom": [[8.638, 0.0, 0.0], [0.0, 8.638, 0.0], [-2.156, -0.679, 37.148]], "species": ["Ag", "Ag", "Ag", "Ag", "Ag", "Ag", "Ag", "Ag", "Ag", "Ag", "Ag", "Ag", "Ag", "Ag", "Ag", "Ag", "Ag", "Ag", "In", "In", "In", "In", "As", "As", "As", "As", "In", "In", "In", "In", "As", "As", "As", "As", "In", "In", "In", "In", "As", "As", "As", "As", "In", "In", "In", "In", "As", "As", "As", "As", "In", "In", "In", "In", "As", "As", "As", "As", "In", "In", "In", "In", "As", "As", "As", "As", "In", "In", "In", "In", "As", "As", "As", "As", "In", "In", "In", "In", "As", "As", "As", "As", "Ag", "Ag", "Ag", "Ag", "Ag", "Ag", "Ag", "Ag", "Ag", "Ag", "Ag", "Ag", "Ag", "Ag", "Ag", "Ag", "Ag", "Ag", "Ag", "Ag", "Ag", "Ag", "Ag", "Ag", "Ag", "Ag", "Ag", "Ag", "Ag", "Ag", "Ag", "Ag", "Ag", "Ag", "Ag", "Ag"], "cartesian_positions_angstrom": [[4.312, 2.853, -15.953], [8.631, 2.852, -15.953], [8.631, 5.711, -15.949], [4.312, 5.712, -15.949], [8.631, 8.599, -15.817], [4.312, 8.6, -15.817], [6.472, 4.281, -14.441], [2.153, 7.168, -14.403], [2.153, 4.28, -14.441], [6.472, 1.39, -14.406], [6.472, 7.168, -14.403], [2.152, 1.39, -14.406], [4.313, 2.829, -13.154], [8.632, 2.83, -13.153], [-0.006, 5.73, -13.153], [4.313, 5.729, -13.153], [8.631, 8.596, -12.899], [4.312, 8.595, -12.899], [6.473, 6.516, -11.546], [2.154, 6.517, -11.547], [2.154, 2.097, -11.543], [6.473, 2.097, -11.543], [6.477, 4.309, -9.99], [2.158, 4.309, -9.99], [2.158, 8.626, -9.912], [6.477, 8.626, -9.912], [4.318, 4.311, -8.438], [-0.001, 4.311, -8.438], [8.637, 8.633, -8.368], [4.318, 8.633, -8.368], [4.319, 6.456, -6.874], [4.319, 2.17, -6.872], [-0.0, 6.456, -6.874], [-0.0, 2.17, -6.872], [6.478, 2.16, -5.344], [6.478, 6.478, -5.344], [2.16, 2.16, -5.344], [2.16, 6.478, -5.344], [6.478, 4.319, -3.818], [6.478, 0.0, -3.818], [2.16, 4.319, -3.818], [2.16, 0.0, -3.818], [0.0, 0.0, -2.29], [0.0, 4.319, -2.29], [4.319, 0.0, -2.29], [4.319, 4.319, -2.29], [0.0, 2.16, -0.764], [0.0, 6.478, -0.764], [4.319, 2.16, -0.764], [4.319, 6.478, -0.764], [2.16, 6.478, 0.764], [2.16, 2.16, 0.764], [6.478, 6.478, 0.764], [6.478, 2.16, 0.764], [2.16, 0.0, 2.29], [2.16, 4.319, 2.29], [6.478, 0.0, 2.29], [6.478, 4.319, 2.29], [4.319, 4.319, 3.818], [4.319, 0.0, 3.818], [0.0, 4.319, 3.818], [0.0, 0.0, 3.818], [4.319, 6.478, 5.344], [4.319, 2.16, 5.344], [0.0, 6.478, 5.344], [0.0, 2.16, 5.344], [6.478, 2.161, 6.886], [6.478, 6.472, 6.878], [2.159, 2.161, 6.886], [2.159, 6.472, 6.878], [2.159, 4.322, 8.423], [6.478, 8.628, 8.405], [6.478, 4.322, 8.423], [2.159, 8.628, 8.405], [4.318, 8.614, 9.95], [8.637, -0.024, 9.95], [-0.001, 4.322, 9.977], [4.318, 4.321, 9.977], [8.636, 2.134, 11.498], [4.317, 2.134, 11.498], [4.316, 6.482, 11.58], [8.635, 6.482, 11.58], [2.155, 7.93, 12.74], [6.474, 7.93, 12.74], [6.475, 5.091, 12.732], [2.156, 5.092, 12.732], [2.157, 2.191, 12.799], [6.476, 2.19, 12.799], [4.315, 0.743, 14.171], [8.634, 3.634, 14.143], [8.634, 0.743, 14.171], [4.315, 3.634, 14.143], [4.315, 6.511, 14.256], [8.634, 6.511, 14.255], [2.156, 7.956, 15.604], [6.475, 7.956, 15.604], [6.475, 5.039, 15.578], [2.156, 5.038, 15.579], [2.156, 2.18, 15.6], [6.475, 2.18, 15.6], [8.634, 3.612, 16.975], [4.315, 3.612, 16.975], [8.634, 6.498, 17.031], [4.315, 6.498, 17.031], [8.634, 0.731, 17.013], [4.315, 0.731, 17.013], [6.475, 5.046, 18.402], [2.156, 5.046, 18.402], [6.475, 7.93, 18.465], [2.156, 7.93, 18.465], [6.475, 2.172, 18.402], [2.156, 2.172, 18.402], [4.316, 6.49, 19.889], [8.634, 6.49, 19.889], [4.316, 0.72, 19.876], [8.635, 0.72, 19.876], [4.316, 3.609, 19.809], [8.634, 3.609, 19.809]]}}, {"contact_face": "(100)", "contact_strains_percent": [-0.8, -0.8], "area_angstrom2": 74.6, "formula": "Ag66As32In36", "electron_barrier_eV": -0.44, "hole_barrier_eV": 0.69, "interface_energy_J_per_m2": 0.71, "k_mesh": [4, 4, 1], "largest_force_eV_per_angstrom": 0.042, "relaxation_settled": true, "thickest_mixed_layer_angstrom": 0.0, "contact_atoms": 66, "contact_atoms_over_3.6_angstrom_from_the_semiconductors": 45, "structure_from_the_learned_potential": {"lattice_angstrom": [[8.638, 0.0, 0.0], [0.0, 8.638, 0.0], [-3.628, 3.866, 41.553]], "species": ["Ag", "Ag", "Ag", "Ag", "Ag", "Ag", "Ag", "Ag", "Ag", "Ag", "Ag", "Ag", "Ag", "Ag", "Ag", "Ag", "Ag", "Ag", "Ag", "In", "In", "In", "In", "As", "As", "As", "As", "In", "In", "In", "In", "As", "As", "As", "As", "In", "In", "In", "In", "As", "As", "As", "As", "In", "In", "In", "In", "As", "As", "As", "As", "In", "In", "In", "In", "As", "As", "As", "As", "In", "In", "In", "In", "As", "As", "As", "As", "In", "In", "In", "In", "As", "As", "As", "As", "In", "In", "In", "In", "As", "As", "As", "As", "In", "In", "In", "In", "Ag", "Ag", "Ag", "Ag", "Ag", "Ag", "Ag", "Ag", "Ag", "Ag", "Ag", "Ag", "Ag", "Ag", "Ag", "Ag", "Ag", "Ag", "Ag", "Ag", "Ag", "Ag", "Ag", "Ag", "Ag", "Ag", "Ag", "Ag", "Ag", "Ag", "Ag", "Ag", "Ag", "Ag", "Ag", "Ag", "Ag", "Ag", "Ag", "Ag", "Ag", "Ag", "Ag", "Ag", "Ag", "Ag", "Ag"], "cartesian_positions_angstrom": [[4.323, 4.77, -15.859], [4.321, 7.691, -15.828], [4.322, 1.886, -15.822], [7.207, 1.9, -15.813], [1.44, 1.896, -15.813], [7.229, 4.776, -15.8], [7.218, 7.677, -15.789], [1.419, 4.772, -15.799], [1.429, 7.673, -15.79], [5.724, 6.23, -13.807], [2.918, 6.225, -13.804], [5.742, 3.334, -13.762], [2.905, 3.33, -13.758], [0.003, 6.236, -13.696], [5.756, 0.456, -13.683], [2.884, 0.452, -13.679], [0.004, 3.339, -13.666], [0.002, 0.486, -13.642], [4.326, 4.824, -11.753], [1.604, 2.119, -11.539], [7.029, 2.116, -11.542], [1.577, 6.469, -11.396], [7.061, 6.468, -11.399], [6.489, 4.255, -9.977], [2.15, 4.26, -9.978], [6.513, 0.008, -9.993], [2.129, 0.01, -9.995], [4.319, 0.003, -8.47], [0.001, 0.026, -8.388], [4.318, 4.295, -8.38], [-0.001, 4.322, -8.341], [4.32, 6.489, -6.916], [4.32, 2.125, -6.892], [0.001, 6.5, -6.877], [0.001, 2.157, -6.857], [6.478, 2.16, -5.344], [6.478, 6.478, -5.344], [2.16, 2.16, -5.344], [2.16, 6.478, -5.344], [6.478, 4.319, -3.818], [6.478, 0.0, -3.818], [2.16, 4.319, -3.818], [2.16, 0.0, -3.818], [0.0, 0.0, -2.29], [0.0, 4.319, -2.29], [4.319, 0.0, -2.29], [4.319, 4.319, -2.29], [0.0, 2.16, -0.764], [0.0, 6.478, -0.764], [4.319, 2.16, -0.764], [4.319, 6.478, -0.764], [2.16, 6.478, 0.764], [2.16, 2.16, 0.764], [6.478, 6.478, 0.764], [6.478, 2.16, 0.764], [2.16, 0.0, 2.29], [2.16, 4.319, 2.29], [6.478, 0.0, 2.29], [6.478, 4.319, 2.29], [4.319, 4.319, 3.818], [4.319, 0.0, 3.818], [0.0, 4.319, 3.818], [0.0, 0.0, 3.818], [4.319, 6.478, 5.344], [4.319, 2.16, 5.344], [0.0, 6.478, 5.344], [0.0, 2.16, 5.344], [6.478, 2.149, 6.843], [6.477, 6.499, 6.844], [2.159, 2.152, 6.862], [2.159, 6.497, 6.862], [6.472, 4.323, 8.354], [2.156, 4.324, 8.395], [6.48, 0.005, 8.409], [2.162, 8.644, 8.449], [8.614, 4.327, 9.87], [4.331, 4.324, 9.875], [8.622, 0.01, 9.94], [4.338, 0.01, 9.942], [8.575, 6.461, 11.514], [8.571, 2.194, 11.519], [4.367, 6.46, 11.52], [4.363, 2.192, 11.526], [2.148, 5.872, 12.914], [2.144, 2.795, 12.914], [6.471, 5.96, 13.131], [6.467, 2.717, 13.131], [3.612, 0.007, 13.282], [0.644, 0.01, 13.29], [7.874, 4.33, 15.227], [5.031, 4.334, 15.227], [2.134, 4.33, 15.257], [5.02, 1.446, 15.315], [5.028, 7.221, 15.32], [7.874, 1.44, 15.324], [7.88, 7.219, 15.327], [2.128, 1.427, 15.346], [2.134, 7.232, 15.35], [0.688, 2.91, 17.362], [3.578, 5.751, 17.364], [0.691, 5.749, 17.364], [3.576, 2.91, 17.362], [6.451, 2.898, 17.398], [6.454, 5.763, 17.402], [3.582, 0.013, 17.416], [0.686, 0.011, 17.418], [6.451, 0.013, 17.427], [2.133, 1.461, 19.468], [2.133, 7.201, 19.468], [2.133, 4.329, 19.474], [7.897, 1.459, 19.483], [7.897, 7.202, 19.484], [7.896, 4.329, 19.482], [5.009, 1.46, 19.482], [5.009, 7.203, 19.482], [5.01, 4.329, 19.48], [0.697, 0.013, 21.568], [0.697, 5.77, 21.564], [0.696, 2.888, 21.571], [6.453, 0.013, 21.566], [6.452, 5.769, 21.562], [6.452, 2.889, 21.568], [3.571, 0.013, 21.563], [3.572, 5.769, 21.56], [3.572, 2.889, 21.565], [7.886, 7.206, 23.65], [7.886, 4.329, 23.645], [7.884, 1.453, 23.663], [5.013, 7.205, 23.644], [5.013, 4.329, 23.651], [5.013, 1.454, 23.656], [2.141, 7.206, 23.651], [2.142, 4.33, 23.647], [2.144, 1.453, 23.666]]}, "structure_relaxed_in_r2scan": {"lattice_angstrom": [[8.638, 0.0, 0.0], [0.0, 8.638, 0.0], [-3.608, 3.845, 41.557]], "species": ["Ag", "Ag", "Ag", "Ag", "Ag", "Ag", "Ag", "Ag", "Ag", "Ag", "Ag", "Ag", "Ag", "Ag", "Ag", "Ag", "Ag", "Ag", "Ag", "In", "In", "In", "In", "As", "As", "As", "As", "In", "In", "In", "In", "As", "As", "As", "As", "In", "In", "In", "In", "As", "As", "As", "As", "In", "In", "In", "In", "As", "As", "As", "As", "In", "In", "In", "In", "As", "As", "As", "As", "In", "In", "In", "In", "As", "As", "As", "As", "In", "In", "In", "In", "As", "As", "As", "As", "In", "In", "In", "In", "As", "As", "As", "As", "In", "In", "In", "In", "Ag", "Ag", "Ag", "Ag", "Ag", "Ag", "Ag", "Ag", "Ag", "Ag", "Ag", "Ag", "Ag", "Ag", "Ag", "Ag", "Ag", "Ag", "Ag", "Ag", "Ag", "Ag", "Ag", "Ag", "Ag", "Ag", "Ag", "Ag", "Ag", "Ag", "Ag", "Ag", "Ag", "Ag", "Ag", "Ag", "Ag", "Ag", "Ag", "Ag", "Ag", "Ag", "Ag", "Ag", "Ag", "Ag", "Ag"], "cartesian_positions_angstrom": [[4.32, 4.782, -15.874], [4.318, 7.706, -15.859], [4.318, 1.906, -15.85], [7.197, 1.916, -15.816], [1.433, 1.918, -15.829], [7.215, 4.792, -15.804], [7.209, 7.694, -15.79], [1.417, 4.791, -15.806], [1.426, 7.694, -15.802], [5.718, 6.263, -13.827], [2.923, 6.254, -13.837], [5.729, 3.345, -13.763], [2.912, 3.343, -13.78], [0.008, 6.255, -13.706], [5.744, 0.485, -13.704], [2.892, 0.482, -13.719], [0.007, 3.347, -13.686], [0.007, 0.501, -13.66], [4.32, 4.894, -11.783], [1.702, 2.094, -11.586], [7.004, 2.101, -11.585], [1.651, 6.448, -11.43], [7.036, 6.457, -11.428], [6.501, 4.236, -9.974], [2.127, 4.228, -9.953], [6.51, 0.001, -9.98], [2.123, -0.007, -9.962], [4.317, -0.018, -8.471], [-0.003, 0.018, -8.39], [4.315, 4.278, -8.4], [-0.004, 4.313, -8.35], [4.321, 6.471, -6.898], [4.321, 2.116, -6.877], [-0.002, 6.493, -6.858], [-0.003, 2.152, -6.837], [6.478, 2.16, -5.344], [6.478, 6.478, -5.344], [2.16, 2.16, -5.344], [2.16, 6.478, -5.344], [6.478, 4.319, -3.818], [6.478, 0.0, -3.818], [2.16, 4.319, -3.818], [2.16, 0.0, -3.818], [0.0, 0.0, -2.29], [0.0, 4.319, -2.29], [4.319, 0.0, -2.29], [4.319, 4.319, -2.29], [0.0, 2.16, -0.764], [0.0, 6.478, -0.764], [4.319, 2.16, -0.764], [4.319, 6.478, -0.764], [2.16, 6.478, 0.764], [2.16, 2.16, 0.764], [6.478, 6.478, 0.764], [6.478, 2.16, 0.764], [2.16, 0.0, 2.29], [2.16, 4.319, 2.29], [6.478, 0.0, 2.29], [6.478, 4.319, 2.29], [4.319, 4.319, 3.818], [4.319, 0.0, 3.818], [0.0, 4.319, 3.818], [0.0, 0.0, 3.818], [4.319, 6.478, 5.344], [4.319, 2.16, 5.344], [0.0, 6.478, 5.344], [0.0, 2.16, 5.344], [6.478, 2.14, 6.857], [6.478, 6.494, 6.863], [2.158, 2.143, 6.875], [2.159, 6.492, 6.881], [6.471, 4.311, 8.333], [2.149, 4.312, 8.374], [6.473, 0.002, 8.407], [2.152, 8.64, 8.442], [8.608, 4.316, 9.871], [4.328, 4.31, 9.866], [8.613, -0.003, 9.969], [4.328, -0.006, 9.964], [8.554, 6.432, 11.491], [8.561, 2.2, 11.513], [4.364, 6.427, 11.475], [4.368, 2.19, 11.514], [2.144, 5.941, 12.94], [2.146, 2.765, 12.945], [6.447, 6.077, 13.178], [6.46, 2.695, 13.171], [3.602, 0.013, 13.332], [0.681, 0.015, 13.33], [7.87, 4.339, 15.266], [5.033, 4.341, 15.251], [2.136, 4.34, 15.265], [5.036, 1.44, 15.334], [5.033, 7.236, 15.352], [7.875, 1.438, 15.337], [7.874, 7.236, 15.353], [2.135, 1.433, 15.386], [2.139, 7.239, 15.389], [0.691, 2.913, 17.38], [3.584, 5.754, 17.382], [0.692, 5.754, 17.379], [3.581, 2.915, 17.376], [6.45, 2.899, 17.422], [6.452, 5.768, 17.426], [3.591, 0.017, 17.442], [0.681, 0.015, 17.446], [6.456, 0.016, 17.468], [2.138, 1.467, 19.475], [2.136, 7.2, 19.474], [2.136, 4.329, 19.477], [7.901, 1.464, 19.506], [7.903, 7.201, 19.503], [7.901, 4.329, 19.493], [5.009, 1.462, 19.51], [5.012, 7.208, 19.498], [5.01, 4.326, 19.486], [0.707, 0.014, 21.577], [0.702, 5.767, 21.566], [0.701, 2.89, 21.58], [6.462, 0.013, 21.588], [6.451, 5.76, 21.565], [6.454, 2.898, 21.585], [3.57, 0.012, 21.57], [3.582, 5.764, 21.551], [3.578, 2.894, 21.57], [7.891, 7.204, 23.647], [7.891, 4.33, 23.643], [7.89, 1.452, 23.667], [5.019, 7.208, 23.643], [5.016, 4.328, 23.658], [5.02, 1.452, 23.663], [2.156, 7.2, 23.645], [2.158, 4.326, 23.637], [2.16, 1.455, 23.663]]}}, {"contact_face": "(100)", "contact_strains_percent": [5.2, 5.2], "area_angstrom2": 37.3, "formula": "Ag26As14In14", "electron_barrier_eV": -0.4, "hole_barrier_eV": 0.65, "interface_energy_J_per_m2": 0.66, "k_mesh": [4, 4, 1], "largest_force_eV_per_angstrom": 0.033, "relaxation_settled": true, "thickest_mixed_layer_angstrom": 0.0, "contact_atoms": 26, "contact_atoms_over_3.6_angstrom_from_the_semiconductors": 12, "structure_from_the_learned_potential": {"lattice_angstrom": [[4.319, 4.319, 0.0], [-4.319, 4.319, 0.0], [-0.007, 0.022, 33.47]], "species": ["Ag", "Ag", "Ag", "Ag", "Ag", "Ag", "Ag", "In", "As", "As", "In", "In", "As", "As", "In", "In", "As", "As", "In", "In", "As", "As", "In", "In", "As", "As", "In", "In", "As", "As", "In", "In", "As", "As", "In", "Ag", "Ag", "Ag", "Ag", "Ag", "Ag", "Ag", "Ag", "Ag", "Ag", "Ag", "Ag", "Ag", "Ag", "Ag", "Ag", "Ag", "Ag", "Ag"], "cartesian_positions_angstrom": [[-2.161, 4.342, -13.69], [2.159, 4.263, -13.689], [0.026, 6.462, -13.66], [-0.028, 2.141, -13.647], [0.001, 4.312, -11.801], [0.001, 8.607, -11.798], [2.154, 2.141, -11.634], [-2.149, 2.142, -11.587], [2.161, 4.239, -10.013], [-2.158, 4.366, -10.013], [4.317, 4.315, -8.403], [-0.002, 4.314, -8.403], [0.001, 2.154, -6.892], [0.002, 6.474, -6.893], [-2.16, 2.16, -5.344], [2.16, 2.16, -5.344], [-2.16, 4.319, -3.818], [2.16, 4.319, -3.818], [4.319, 4.319, -2.29], [0.0, 4.319, -2.29], [0.0, 2.16, -0.764], [0.0, 6.478, -0.764], [-2.16, 2.16, 0.764], [2.16, 2.16, 0.764], [-2.16, 4.319, 2.29], [2.16, 4.319, 2.29], [4.319, 4.319, 3.818], [0.0, 4.319, 3.818], [0.0, 2.16, 5.344], [0.0, 6.478, 5.344], [2.16, 6.484, 6.855], [-2.159, 6.482, 6.852], [-2.099, 4.325, 8.464], [2.086, 4.322, 8.463], [4.31, 4.326, 10.028], [-0.009, 4.326, 10.085], [2.153, 6.484, 10.25], [2.146, 2.166, 10.26], [-0.004, 6.514, 12.105], [-0.013, 2.14, 12.108], [2.11, 4.328, 12.141], [-2.132, 4.324, 12.142], [2.15, 2.165, 14.039], [-0.01, 4.325, 14.036], [4.308, 4.324, 14.053], [2.149, 6.484, 14.043], [-2.168, 4.325, 15.961], [-0.006, 2.168, 15.961], [-0.012, 6.48, 15.961], [2.149, 4.323, 15.961], [2.152, 6.483, 17.869], [4.31, 4.325, 17.879], [-0.008, 4.322, 17.882], [2.15, 2.164, 17.885]]}, "structure_relaxed_in_r2scan": {"lattice_angstrom": [[4.319, 4.319, 0.0], [-4.319, 4.319, 0.0], [-0.011, 0.022, 33.407]], "species": ["Ag", "Ag", "Ag", "Ag", "Ag", "Ag", "Ag", "In", "As", "As", "In", "In", "As", "As", "In", "In", "As", "As", "In", "In", "As", "As", "In", "In", "As", "As", "In", "In", "As", "As", "In", "In", "As", "As", "In", "Ag", "Ag", "Ag", "Ag", "Ag", "Ag", "Ag", "Ag", "Ag", "Ag", "Ag", "Ag", "Ag", "Ag", "Ag", "Ag", "Ag", "Ag", "Ag"], "cartesian_positions_angstrom": [[-2.151, 4.344, -13.694], [2.152, 4.258, -13.694], [0.026, 6.452, -13.696], [-0.026, 2.149, -13.691], [0.001, 4.304, -11.841], [0.001, 8.616, -11.875], [2.16, 2.142, -11.647], [-2.157, 2.144, -11.557], [2.169, 4.249, -9.995], [-2.168, 4.36, -9.995], [4.319, 4.314, -8.381], [0.001, 4.314, -8.398], [-0.0, 2.159, -6.868], [0.0, 6.47, -6.868], [-2.16, 2.16, -5.344], [2.16, 2.16, -5.344], [-2.16, 4.319, -3.818], [2.16, 4.319, -3.818], [4.319, 4.319, -2.29], [0.0, 4.319, -2.29], [0.0, 2.16, -0.764], [0.0, 6.478, -0.764], [-2.16, 2.16, 0.764], [2.16, 2.16, 0.764], [-2.16, 4.319, 2.29], [2.16, 4.319, 2.29], [4.319, 4.319, 3.818], [0.0, 4.319, 3.818], [0.0, 2.16, 5.344], [0.0, 6.478, 5.344], [2.159, 6.481, 6.86], [-2.16, 6.48, 6.869], [-2.109, 4.314, 8.469], [2.095, 4.327, 8.469], [4.311, 4.323, 10.028], [-0.009, 4.325, 10.122], [2.151, 6.483, 10.35], [2.148, 2.164, 10.318], [-0.017, 6.51, 12.17], [-0.002, 2.137, 12.172], [2.107, 4.317, 12.172], [-2.127, 4.33, 12.171], [2.15, 2.164, 14.069], [-0.01, 4.324, 14.056], [4.309, 4.322, 14.074], [2.149, 6.483, 14.06], [-2.171, 4.322, 15.946], [-0.007, 2.166, 15.944], [-0.013, 6.48, 15.947], [2.15, 4.324, 15.945], [2.15, 6.482, 17.816], [4.309, 4.324, 17.83], [-0.01, 4.322, 17.82], [2.148, 2.163, 17.834]]}}, {"contact_face": "(110)", "contact_strains_percent": [5.2, -0.8], "area_angstrom2": 74.6, "formula": "Ag57As32In36", "electron_barrier_eV": -0.34, "hole_barrier_eV": 0.59, "interface_energy_J_per_m2": 0.83, "k_mesh": [4, 2, 1], "largest_force_eV_per_angstrom": 0.032, "relaxation_settled": true, "thickest_mixed_layer_angstrom": 0.0, "contact_atoms": 57, "contact_atoms_over_3.6_angstrom_from_the_semiconductors": 36, "structure_from_the_learned_potential": {"lattice_angstrom": [[4.319, 4.319, 0.0], [-8.638, 8.638, 0.0], [1.532, -5.712, 39.65]], "species": ["Ag", "Ag", "Ag", "Ag", "Ag", "Ag", "Ag", "Ag", "Ag", "Ag", "Ag", "Ag", "Ag", "Ag", "Ag", "Ag", "Ag", "Ag", "Ag", "In", "In", "In", "In", "As", "As", "As", "As", "In", "In", "In", "In", "As", "As", "As", "As", "In", "In", "In", "In", "As", "As", "As", "As", "In", "In", "In", "In", "As", "As", "As", "As", "In", "In", "In", "In", "As", "As", "As", "As", "In", "In", "In", "In", "As", "As", "As", "As", "In", "In", "In", "In", "As", "As", "As", "As", "In", "In", "In", "In", "As", "As", "As", "As", "In", "In", "In", "In", "Ag", "Ag", "Ag", "Ag", "Ag", "Ag", "Ag", "Ag", "Ag", "Ag", "Ag", "Ag", "Ag", "Ag", "Ag", "Ag", "Ag", "Ag", "Ag", "Ag", "Ag", "Ag", "Ag", "Ag", "Ag", "Ag", "Ag", "Ag", "Ag", "Ag", "Ag", "Ag", "Ag", "Ag", "Ag", "Ag", "Ag", "Ag"], "cartesian_positions_angstrom": [[-4.613, 10.996, -16.176], [-6.785, 8.851, -16.168], [1.108, 5.254, -16.146], [-3.899, 5.953, -16.119], [-1.721, 8.122, -16.097], [-1.02, 3.121, -16.087], [3.636, 4.871, -14.758], [-4.275, 8.494, -14.721], [-2.074, 10.678, -14.691], [1.536, 2.702, -14.661], [0.798, 7.792, -14.591], [-1.457, 5.62, -14.573], [1.059, 5.177, -13.359], [-6.747, 8.804, -13.33], [-4.572, 10.944, -13.292], [-1.834, 8.303, -13.26], [-3.916, 6.056, -13.206], [-0.94, 3.043, -13.198], [3.729, 4.806, -11.944], [-1.368, 6.147, -11.61], [-2.157, 10.781, -11.662], [1.696, 2.393, -11.611], [1.561, 6.567, -11.068], [-2.129, 8.544, -10.173], [-6.482, 8.679, -10.108], [-2.18, 4.42, -9.794], [2.129, 4.266, -9.763], [-4.289, 8.629, -8.553], [-0.143, 8.74, -8.405], [-8.534, 8.55, -8.401], [-0.06, 4.286, -8.223], [0.006, 2.069, -6.859], [-0.006, 6.544, -6.885], [-4.334, 6.551, -6.894], [-4.301, 10.72, -6.904], [-6.478, 6.478, -5.344], [2.16, 2.16, -5.344], [-2.16, 2.16, -5.344], [-2.16, 6.478, -5.344], [-6.478, 8.638, -3.818], [2.16, 4.319, -3.818], [-2.16, 4.319, -3.818], [-2.16, 8.638, -3.818], [-4.319, 4.319, -2.29], [-4.319, 8.638, -2.29], [4.319, 4.319, -2.29], [0.0, 4.319, -2.29], [-4.319, 6.478, -0.764], [-4.319, 10.797, -0.764], [0.0, 2.16, -0.764], [0.0, 6.478, -0.764], [-2.16, 2.16, 0.764], [-2.16, 6.478, 0.764], [-6.478, 6.478, 0.764], [2.16, 2.16, 0.764], [-2.16, 4.319, 2.29], [-2.16, 8.638, 2.29], [-6.478, 8.638, 2.29], [2.16, 4.319, 2.29], [4.319, 4.319, 3.818], [0.0, 4.319, 3.818], [0.0, 8.638, 3.818], [-4.319, 8.638, 3.818], [0.0, 2.16, 5.344], [0.0, 6.478, 5.344], [-4.319, 6.478, 5.344], [-4.319, 10.797, 5.344], [-6.484, 6.491, 6.861], [2.156, 2.174, 6.853], [2.163, 6.456, 6.861], [-2.158, 6.493, 6.854], [-2.088, 4.313, 8.376], [-6.56, 8.665, 8.398], [-2.198, 8.651, 8.408], [2.21, 4.302, 8.43], [-4.277, 4.37, 9.798], [-4.415, 8.718, 9.878], [0.06, 4.266, 9.928], [-4.325, 12.949, 10.038], [-4.414, 6.505, 11.363], [0.022, 6.515, 11.368], [-4.249, 10.755, 11.621], [-0.051, 2.181, 11.632], [-2.281, 7.104, 12.701], [-1.904, 10.065, 13.136], [-2.382, 2.605, 13.196], [-6.435, 10.749, 13.234], [-8.47, 8.543, 13.502], [-0.516, 4.901, 13.549], [-5.975, 8.207, 14.832], [-3.045, 5.249, 14.826], [1.988, 4.537, 14.892], [-0.164, 2.419, 14.963], [-0.856, 7.559, 14.978], [-3.925, 10.359, 14.993], [-5.6, 5.736, 16.223], [-3.459, 7.793, 16.252], [-2.708, 2.753, 16.281], [-6.347, 10.687, 16.342], [-0.538, 4.961, 16.374], [-8.489, 8.556, 16.39], [-3.108, 5.292, 17.724], [-5.947, 8.182, 17.762], [-0.93, 7.487, 17.773], [1.954, 4.576, 17.802], [-3.796, 10.324, 17.796], [-0.211, 2.428, 17.808], [-0.582, 4.948, 19.219], [-6.323, 10.692, 19.215], [-3.444, 7.81, 19.182], [-2.73, 2.782, 19.182], [-8.478, 8.532, 19.235], [-5.611, 5.667, 19.186], [-0.204, 2.415, 20.668], [-5.97, 8.176, 20.643], [-3.097, 5.296, 20.618], [1.951, 4.571, 20.658], [-3.808, 10.336, 20.665], [-0.931, 7.465, 20.634], [-8.495, 8.541, 22.121], [-5.616, 5.661, 22.094], [-2.72, 2.763, 22.061], [-6.323, 10.69, 22.113], [-3.459, 7.826, 22.062], [-0.566, 4.932, 22.088]]}, "structure_relaxed_in_r2scan": {"lattice_angstrom": [[4.319, 4.319, 0.0], [-8.638, 8.638, 0.0], [1.556, -5.743, 39.665]], "species": ["Ag", "Ag", "Ag", "Ag", "Ag", "Ag", "Ag", "Ag", "Ag", "Ag", "Ag", "Ag", "Ag", "Ag", "Ag", "Ag", "Ag", "Ag", "Ag", "In", "In", "In", "In", "As", "As", "As", "As", "In", "In", "In", "In", "As", "As", "As", "As", "In", "In", "In", "In", "As", "As", "As", "As", "In", "In", "In", "In", "As", "As", "As", "As", "In", "In", "In", "In", "As", "As", "As", "As", "In", "In", "In", "In", "As", "As", "As", "As", "In", "In", "In", "In", "As", "As", "As", "As", "In", "In", "In", "In", "As", "As", "As", "As", "In", "In", "In", "In", "Ag", "Ag", "Ag", "Ag", "Ag", "Ag", "Ag", "Ag", "Ag", "Ag", "Ag", "Ag", "Ag", "Ag", "Ag", "Ag", "Ag", "Ag", "Ag", "Ag", "Ag", "Ag", "Ag", "Ag", "Ag", "Ag", "Ag", "Ag", "Ag", "Ag", "Ag", "Ag", "Ag", "Ag", "Ag", "Ag", "Ag", "Ag"], "cartesian_positions_angstrom": [[-4.615, 11.012, -16.189], [-6.799, 8.876, -16.201], [1.087, 5.266, -16.151], [-3.91, 5.958, -16.134], [-1.732, 8.142, -16.13], [-1.033, 3.149, -16.1], [3.623, 4.883, -14.787], [-4.284, 8.509, -14.755], [-2.085, 10.684, -14.711], [1.534, 2.722, -14.675], [0.79, 7.812, -14.605], [-1.466, 5.629, -14.585], [1.05, 5.197, -13.364], [-6.757, 8.812, -13.384], [-4.563, 10.938, -13.29], [-1.829, 8.298, -13.319], [-3.948, 6.075, -13.228], [-0.941, 3.039, -13.221], [3.719, 4.808, -11.998], [-1.39, 6.179, -11.631], [-2.147, 10.785, -11.664], [1.704, 2.364, -11.603], [1.579, 6.541, -11.062], [-2.131, 8.55, -10.138], [-6.458, 8.679, -10.063], [-2.173, 4.42, -9.803], [2.14, 4.242, -9.738], [-4.284, 8.622, -8.539], [-0.125, 8.744, -8.415], [-8.52, 8.542, -8.387], [-0.059, 4.288, -8.238], [0.002, 2.074, -6.842], [-0.004, 6.547, -6.872], [-4.327, 6.542, -6.868], [-4.3, 10.716, -6.874], [-6.478, 6.478, -5.344], [2.16, 2.16, -5.344], [-2.16, 2.16, -5.344], [-2.16, 6.478, -5.344], [-6.478, 8.638, -3.818], [2.16, 4.319, -3.818], [-2.16, 4.319, -3.818], [-2.16, 8.638, -3.818], [-4.319, 4.319, -2.29], [-4.319, 8.638, -2.29], [4.319, 4.319, -2.29], [0.0, 4.319, -2.29], [-4.319, 6.478, -0.764], [-4.319, 10.797, -0.764], [0.0, 2.16, -0.764], [0.0, 6.478, -0.764], [-2.16, 2.16, 0.764], [-2.16, 6.478, 0.764], [-6.478, 6.478, 0.764], [2.16, 2.16, 0.764], [-2.16, 4.319, 2.29], [-2.16, 8.638, 2.29], [-6.478, 8.638, 2.29], [2.16, 4.319, 2.29], [4.319, 4.319, 3.818], [0.0, 4.319, 3.818], [0.0, 8.638, 3.818], [-4.319, 8.638, 3.818], [0.0, 2.16, 5.344], [0.0, 6.478, 5.344], [-4.319, 6.478, 5.344], [-4.319, 10.797, 5.344], [-6.482, 6.483, 6.871], [2.157, 2.174, 6.86], [2.162, 6.466, 6.869], [-2.158, 6.498, 6.866], [-2.097, 4.322, 8.361], [-6.559, 8.659, 8.369], [-2.194, 8.65, 8.4], [2.201, 4.313, 8.399], [-4.275, 4.378, 9.82], [-4.42, 8.718, 9.872], [0.055, 4.276, 9.92], [-4.331, 12.967, 10.02], [-4.418, 6.52, 11.349], [0.027, 6.516, 11.358], [-4.265, 10.772, 11.562], [-0.038, 2.19, 11.591], [-2.281, 7.091, 12.727], [-1.939, 10.142, 13.142], [-2.36, 2.607, 13.194], [-6.42, 10.683, 13.222], [-8.474, 8.517, 13.569], [-0.525, 4.915, 13.621], [-5.982, 8.221, 14.867], [-3.049, 5.236, 14.856], [1.988, 4.526, 14.903], [-0.158, 2.411, 15.001], [-0.854, 7.558, 14.987], [-3.927, 10.346, 15.038], [-5.599, 5.736, 16.239], [-3.461, 7.786, 16.272], [-2.708, 2.739, 16.306], [-6.342, 10.686, 16.373], [-0.538, 4.966, 16.412], [-8.492, 8.552, 16.425], [-3.121, 5.287, 17.738], [-5.935, 8.174, 17.785], [-0.926, 7.503, 17.777], [1.954, 4.574, 17.825], [-3.793, 10.313, 17.822], [-0.209, 2.433, 17.829], [-0.594, 4.959, 19.229], [-6.316, 10.68, 19.236], [-3.429, 7.81, 19.195], [-2.723, 2.781, 19.197], [-8.464, 8.526, 19.244], [-5.613, 5.662, 19.2], [-0.192, 2.415, 20.679], [-5.956, 8.171, 20.659], [-3.1, 5.298, 20.622], [1.957, 4.556, 20.673], [-3.808, 10.331, 20.679], [-0.92, 7.465, 20.629], [-8.484, 8.541, 22.119], [-5.605, 5.649, 22.095], [-2.711, 2.754, 22.055], [-6.316, 10.67, 22.127], [-3.454, 7.828, 22.067], [-0.555, 4.926, 22.082]]}}], "notes_on_the_results": {"notes": ["at electron barriers under 0.11 eV the Fermi level is inside r²SCAN's own conduction band, whose electrons may hold the barrier up", "the search could add or remove atoms at the chemical potentials given, as if from a reservoir, and the interface energy includes what that gained; had the two crystals been their only source, with pure elements left over, the same cells would give 0.80 J/m², or less if those elements reacted in turn"]}, "run_times": ["structure search with the learned potential PET-MAD, 5 runs (54 to 134 atoms): 226 to 783 s each on 16 vCPUs (AMD EPYC, Intel Xeon).", "r²SCAN relaxation in our DFT code, 4 runs (54 to 134 atoms): 34 to 301 s each on 16 vCPUs (AMD EPYC).", "r²SCAN single point in our DFT code (118 atoms): 991 s on 16 vCPUs (AMD EPYC).", "r²SCAN single point in our DFT code (134 atoms): 145 s on 60 vCPUs (AMD EPYC).", "r²SCAN single point in our DFT code, 2 runs (54 to 125 atoms): 111 to 180 s each on 16 vCPUs (AMD EPYC, Intel Xeon)."]}